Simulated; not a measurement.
{"series": "Core levels after adsorption of the hydrides of Ge, As, Se and Br on bare α-Al₂O₃(0001)", "what_changes": "the element", "about": "These values are gathered from the members' own records, and the series may have further members that aren't given here. A pair of members is compared in the methods that have both. The methods disagree on it if two put it in opposite orders, each by more than any stated margin, and it's otherwise too close to tell if one is within that margin. Signs are counted likewise. A percentage is null where the mean size is within the margin. Agreement between methods doesn't show that they're right.", "quantities": [{"quantity": "shift of the named atom's line from the free molecule's, in eV", "methods_and_checks": ["Plane-wave PAW DFT in VASP 6.6.1, as the difference of total energies with and without a core hole, corrected on a surface for the hole's periodic images. Each functional takes the same structure, which r²SCAN+rVV10 in our DFT code relaxed, mostly from a learned potential's proposal. Each element's binding energies are tied to one measured line, so the functionals' agreement on their size shows little, and it's their changes between members that test them. The runs have a frozen core, and on our test molecules r²SCAN's 2p shifts of Al, Si, P and S were on average 6 to 7% larger than all-electron PySCF's, by up to 0.6 eV, and some metals' were off by as large a share or more. A small shift whose initial- and final-state parts nearly cancel can be off by a larger one. A member with unlike atoms of an element gives the sort that its note names. Unless the quantity names an element, that atom can be of another element from one member to the next, as the one that binds comes first. Outside metals each face has its own zero, its vacuum level, so a change of binding energy between faces includes that of their potentials, and spectra wouldn't show it as it stands. Members can differ in their site and coverage, and their own records have the known errors."], "members": [{"member": "AsH3", "note": "3d5/2 of As in AsH3, bonded to 3 H, and to Al of the surface; counted from free AsH3's As bonded to 3 H; its sort is unchecked against measurements", "r²SCAN": 0.54, "HSE06": 0.59, "PBEsol": 0.45}, {"member": "H2Se", "note": "3d5/2 of Se in H2Se, bonded to 2 H, and to Al of the surface; counted from free H2Se's Se bonded to 2 H; its sort is unchecked against measurements", "r²SCAN": -0.41, "HSE06": -0.36, "PBEsol": -0.49}], "agreement": {"margin": 0.1, "all methods": {"on_each_member's_sign": {"agree": 2, "disagree": 0}, "on_each_pair's_order": {"agree": 1, "disagree": 0}}, "HSE06 against r²SCAN": {"on_each_member's_sign": {"agree": 2, "disagree": 0}, "on_each_pair's_order": {"agree": 1, "disagree": 0}, "mean_difference": 0.05, "mean_absolute_difference_as_percent_of_the_mean_size": 10.5, "mean_absolute_difference_in_changes_between_members_as_percent_of_their_mean_size": 0.0}, "PBEsol against r²SCAN": {"on_each_member's_sign": {"agree": 2, "disagree": 0}, "on_each_pair's_order": {"agree": 1, "disagree": 0}, "mean_difference": -0.085, "mean_absolute_difference_as_percent_of_the_mean_size": 17.9, "mean_absolute_difference_in_changes_between_members_as_percent_of_their_mean_size": 1.1}}}, {"quantity": "shift from the substrate's own line, of a surface atom that the species has changed, in eV", "methods_and_checks": ["Plane-wave PAW DFT in VASP 6.6.1, as the difference of total energies with and without a core hole, corrected on a surface for the hole's periodic images. Each functional takes the same structure, which r²SCAN+rVV10 in our DFT code relaxed, mostly from a learned potential's proposal. Each element's binding energies are tied to one measured line, so the functionals' agreement on their size shows little, and it's their changes between members that test them. The runs have a frozen core, and on our test molecules r²SCAN's 2p shifts of Al, Si, P and S were on average 6 to 7% larger than all-electron PySCF's, by up to 0.6 eV, and some metals' were off by as large a share or more. A small shift whose initial- and final-state parts nearly cancel can be off by a larger one. A member with unlike atoms of an element gives the sort that its note names. Unless the quantity names an element, that atom can be of another element from one member to the next, as the one that binds comes first. Outside metals each face has its own zero, its vacuum level, so a change of binding energy between faces includes that of their potentials, and spectra wouldn't show it as it stands. Members can differ in their site and coverage, and their own records have the known errors."], "members": [{"member": "AsH3", "note": "2p3/2 of surface Al bonded to 3 O, and to As of the species; its sort is unchecked against measurements", "r²SCAN": -0.19, "HSE06": -0.14, "PBEsol": -0.07}, {"member": "H2Se", "note": "2p3/2 of surface Al bonded to 3 O, and to Se of the species; its sort is unchecked against measurements", "r²SCAN": -0.16, "HSE06": -0.08, "PBEsol": -0.06}], "agreement": {"margin": 0.1, "all methods": {"on_each_member's_sign": {"agree": 0, "disagree": 0, "too_close_to_tell": 2}, "on_each_pair's_order": {"agree": 0, "disagree": 0, "too_close_to_tell": 1}}, "HSE06 against r²SCAN": {"on_each_member's_sign": {"agree": 1, "disagree": 0, "too_close_to_tell": 1}, "on_each_pair's_order": {"agree": 0, "disagree": 0, "too_close_to_tell": 1}, "mean_difference": 0.065, "mean_absolute_difference_as_percent_of_the_mean_size": 37.1, "mean_absolute_difference_in_changes_between_members_as_percent_of_their_mean_size": null}, "PBEsol against r²SCAN": {"on_each_member's_sign": {"agree": 0, "disagree": 0, "too_close_to_tell": 2}, "on_each_pair's_order": {"agree": 0, "disagree": 0, "too_close_to_tell": 1}, "mean_difference": 0.11, "mean_absolute_difference_as_percent_of_the_mean_size": 62.9, "mean_absolute_difference_in_changes_between_members_as_percent_of_their_mean_size": null}}}]}